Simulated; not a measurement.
{"formula": "Ir(SH)S", "space_group": "R3m", "property": "band gap", "method": {"name": "HSE06, without phonons or spin–orbit coupling, but for the values that name the coupling", "program": "dft", "known_error": "In our tests on nine compounds of Pd, Pt or Ir without moments, none an oxide, fluoride or chloride, HSE06 missed the measured gap by 0.3 eV on average, either way."}, "notes": ["In our tests on eight semiconductors of Ru or Ir, HSE06's gaps were 0.3 eV wider than measured on average, and r²SCAN's were the nearer in six.", "HSE06's band edges were sought on its k-mesh, at points where the ground state's bands lie at or near their edges, and where its own levels pointed to a narrower gap. So a place that symmetry doesn't fix is usually taken from those bands, and is only rough.", "The change that spin–orbit coupling makes to the gap is from HSE06 made self-consistent with it.", "Coordinates of k are in the reciprocal axes of the conventional cell."], "values": {"band_gap_eV": 2.47, "gap_type": "indirect", "valence_top_at": "near k = (0, 0.17, 1.29)", "conduction_bottom_at": "near k = (0, 0.27, 0.9)", "least_direct_gap_eV": 2.61, "least_direct_gap_at": "near k = (0, 0.24, 1)", "band_gap_with_spin_orbit_eV": 2.46, "least_direct_gap_with_spin_orbit_eV": 2.54}, "structure": {"cell": {"a": 3.609, "c": 17.373}, "sites": [["Ir", "3a", 0, 0, 0], ["H", "3a", 0, 0, 0.4747], ["S", "3a", 0, 0, 0.3941], ["S", "3a", 0, 0, 0.5976]], "relaxed_in": "r²SCAN+rVV10", "starting_structure": "a calculated one from the Alexandria database"}, "ground_state": {"method": "r²SCAN+rVV10", "program": "dft", "energy_above_hull_meV_per_atom": 52, "band_gap_eV": 1.57, "band_gap_with_spin_orbit_eV": 1.56, "magnetic_order": "none"}, "notes_on_the_results": {"notes": ["At their nearest, the two edges' k-points lie 0.24 Å⁻¹ apart."]}, "run_times": {"this_property": ["HSE06 single point with band energies, 2 runs (4 atoms): 8 s (64 k-points, bands at 3 k-points) and 14 s (196 k-points, bands at 5 k-points) on 16 vCPUs.", "HSE06+SOC single point with band energies (4 atoms, 64 k-points, bands at 3 k-points): 30 s on 16 vCPUs (AMD EPYC).", "Together these used 14 vCPU-minutes."]}}